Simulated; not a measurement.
{"formula": "MgTaN2", "space_group": "I4_1/amd", "property": "surface energy and work function", "of": {"face": "(0 0 1)", "termination": "MgTaN2, with MgTaN2 at 2.21 Å beneath it as cut"}, "method": {"name": "r²SCAN on a slab", "program": "dft", "known_error": "In our r²SCAN tests, work functions were 0.2 eV too low on average and up to 0.7 (37 faces of 16 crystals), and five elements' mean surface energies within 21% of measurement; compounds' are untested."}, "notes": ["The surface stress is rough: in our test on one face of a metal, it went from 0.8 to 1.9 N/m with the mesh and the thickness.", "The cut breaks 10.9 Mg–N (2.20 Å), 10.9 Ta–N (2.22 Å) and 10.9 Ta–Ta (3.08 Å) bonds per nm², for the two new faces together.", "The slab is bare and stoichiometric. A learned potential (PET-OMat) chose its cut and starting positions, from which r²SCAN relaxed it. A reconstruction may have been missed, and no other thickness was tried.", "The values leave out spin–orbit coupling."], "caution": "The crystal's structure or ground state is in some doubt; see the notes after the results.", "values": {"surface_energy_J_per_m2": 1.34, "work_function_eV": 2.63, "tensile_surface_stress_averaged_over_directions_N_per_m": 3.4, "outer_atoms_move_out_from_slab_middle_A": {"N": 0.03, "Mg": 0.04, "Ta": -0.17}}, "structure": {"origin_choice": 2, "cell": {"a": 4.287, "c": 8.845}, "sites": [["Mg", "4a", 0, 0.75, 0.125], ["Ta", "4b", 0, 0.25, 0.375], ["N", "8e", 0, 0.25, 0.1236]], "relaxed_in": "r²SCAN", "starting_structure": "a calculated one from the Materials Project", "slab": {"atoms": 24, "thickness_A": 13.3, "surface_cell": {"a": 4.29, "b": 4.29, "gamma": 90.0}}}, "ground_state": {"method": "r²SCAN", "program": "dft", "energy_above_hull_meV_per_atom": 72, "magnetic_order": "none"}, "notes_on_the_results": {"notes": ["The remaining notes are on the crystal's structure and ground state.", "Learned potentials relaxed some other structures of this formula and put them higher, and DFT didn't calculate them, so one may still be lower."]}, "run_times": {"this_property": ["The learned potential PET-OMat, first guess at the structure, which DFT may not use (8 atoms): 15 s on 4 vCPUs (AMD EPYC).", "The learned potential PET-OMat, screening and relaxations of candidate slabs, 3 runs (at most 112 atoms): from 29 s (1 face) to 87 s (12 faces) on 16 vCPUs (Intel Xeon), summing to 2.4 min.", "r²SCAN relaxation in a fixed cell, 2 runs (cell with vacuum): 71 s (24 atoms, 81 k-points, 5 steps) and 2.1 min (40 atoms, 45 k-points, 7 steps) on 4 vCPUs (Intel Xeon).", "r²SCAN single point, 4 runs: from 27 s (8 atoms, 2,535 k-points) to 1.9 min (40 atoms, 91 k-points, cell with vacuum) on 4 vCPUs (Intel Xeon 6975P-C), summing to 5.1 min.", "r²SCAN relaxation in a fixed cell (24 atoms, 81 k-points, cell with vacuum, 8 steps): 24 s on 16 vCPUs (AMD EPYC).", "r²SCAN single point (24 atoms, 169 k-points, cell with vacuum): 20 s on 16 vCPUs (AMD EPYC).", "r²SCAN single point (8 atoms, 2,873 k-points): 47 s on 4 vCPUs (AMD EPYC).", "Together these used 88 vCPU-minutes.", "These runs were for 3 cuts of its faces together."]}}